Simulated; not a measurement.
{"film": "silicon-rich hydrogenated amorphous silicon nitride (SiN:H) with 13% H", "guest": "Rh", "charge": "0", "method": "Plane-wave PAW DFT in our DFT code, at Γ, in fixed periodic cells with one added atom of the guest. Many starts were proposed by a learned potential, and r²SCAN found every structure here, with a cutoff of 330 eV, coarse grids and a held total spin. Energies are single points at those structures, with a free spin and the program's search for lower electronic states, in r²SCAN, r²SCAN+rVV10 and PBEsol at 570 eV, and in HSE06 and DD-PBE0 at 510 eV. (The cutoffs are smooth, and the program's warnings quote their upper ends, 10% higher.) Another method may prefer another site, spin or path than r²SCAN's. DD-PBE0 is PBE0 with 1/ε∞ of exact exchange, here 0.25. A full shell with a wide gap was tested for a magnetic state only in r²SCAN. There is no spin–orbit coupling, and no thermal or zero-point term. A cell's highest filled and lowest empty Kohn–Sham levels are given where they lie at the guest, shifted for its images, which can put them outside the gap.", "cells": "The film is modelled by 5 periodic cells, with no surface, which were chosen from 12 for a low energy and a wide gap. Each was built from chosen groups, with no dangling bond, by Wooten, Winer and Weaire's bond switching on our own rough springs, at a chosen 2.6 g/cm³, so its chemistry is assumed, and a deposited film has more defects. The learned potential PET-MAD-S 1.6 then relaxed each, with or without a brief anneal, and kept whichever of 50 or more local disturbances lowered it, and r²SCAN+rVV10 relaxed it to zero stress. This record uses 2 of them.", "check_against_measurements": "This film and charge haven't been checked. In the method's main check, which it missed, singly charged ions' barriers in SiO₂ and As₂Se₃ were about a quarter too low. Six looser comparisons were from 56% too low to 31% too high, and four disputed or doubtful measurements were missed by factors of 2 to 9.", "known_errors": "Cells' barriers scatter by a median 21% of their mean. A missed chain leaves a barrier too high, and a missed site too low. Searched twice as hard from another seed, 11 barriers under 2.8 eV moved by a mean of 7% (37% at worst). Higher ones are usually too high: 11 moved by a mean of 12% (39% at worst), mostly downwards. The RPA, at r²SCAN's structures, differed from 113 full shells' barriers by a mean of 4%, and VASP's r²SCAN from 14 barriers by 1%. In cells four times as large, 9 barriers at charge +1 moved by a mean of 1.4%, and 3 other saddles weren't found again. Real films have rarer and deeper traps, and other defects, than a few small cells do.", "film_alone": {"atoms_in_a_cell": {"Si": 52, "N": 56, "H": 16}, "density_g_per_cm3": 2.63, "r²SCAN_permittivity_at_Γ_as_a_median_of_three_cells": {"static": 7.06, "optical": 4.07}, "gap_at_Γ_eV": {"r²SCAN": 2.62, "r²SCAN+rVV10": 2.59, "PBEsol": 2.21, "HSE06": 3.29, "DD-PBE0": 4.03}, "flaws_summed_over_these_cells": {"Si with 3 bonds": 2}}, "definitions": "A cell's barrier is the highest top on the lowest chain of hops found that takes the guest from its lowest site to a site at least 10 Å away, and counts from the lowest site. The search, in r²SCAN, pulled the guest from the low sites in many directions, ran elastic bands between some of them, converged the saddles that mattered, and relaxed to both sides of each. The other methods were run only at the first site and r²SCAN's one or two highest tops, so they can miss their own highest. It's that atom's own barrier, with no field and no other defect. The charge is the whole cell's, and the barrier has no correction for its images. The film's strain energy is that of its atoms as they stand, with the guest taken away, over the untouched film. Its lasting change compares the last site with the first, each emptied and relaxed. Two of the film's atoms count as bonded up to 0.33 Å over their covalent radii's sum, unless both are Si, Ge, B or P and they share two or more N, O or C neighbours. A bond is listed as broken or made only if their distance also changes by over 0.5 Å, and a metal's contacts with metals, Si or Ge aren't listed.", "this_charge's_mean_energy_over_the_stablest_at_mid-gap_eV": {"r²SCAN": 0.33, "HSE06": 0.34}, "mean_barrier_eV": {"r²SCAN": 3.38, "r²SCAN+rVV10": 3.32, "PBEsol": 3.0, "HSE06": 3.32, "DD-PBE0": 3.34}, "methods_spread_percent_of_r²SCAN's": 11, "methods_agree_on_the_cells'_order": false, "rates": {"about": "log₁₀ of the rate a second of such a move, from each method's mean barrier, with an assumed prefactor of 10¹³ a second, no field, and the film and the charge unchanged. An error of 0.2 eV is 1.5 powers of ten at 400 °C.", "100 °C": {"r²SCAN": -32.7, "r²SCAN+rVV10": -31.8, "PBEsol": -27.5, "HSE06": -31.8, "DD-PBE0": -32.1, "r²SCAN's_slowest_and_fastest_cells": [-34.1, -31.1]}, "400 °C": {"r²SCAN": -12.3, "r²SCAN+rVV10": -11.9, "PBEsol": -9.5, "HSE06": -11.9, "DD-PBE0": -12.0, "r²SCAN's_slowest_and_fastest_cells": [-13.1, -11.4]}}, "by_cell": {"cell 1": {"search": "18 paths that a learned potential proposed, 1670 pulls (309 of them drawing together atoms of the film that had lost a bond) and 79 bands met 318 sites and 81 converged saddles, in 48,602 force calls, of which the last 14,923 gained little or nothing. It had gone on from a lower site that was found after it first ended.", "barrier_eV": {"r²SCAN": 3.49, "r²SCAN+rVV10": 3.43, "PBEsol": 2.94, "HSE06": 3.59, "DD-PBE0": 3.62}, "r²SCAN": {"lowest_site": {"film's_bonds_changed": {"broken": {"Si–Si": 2, "Si–N": 2}, "made": {"Si–N": 1}}, "neighbours_Å": "Si 2.17, Si 2.29, Si 2.31, N 2.33, N 2.34, Si 2.36, Si 2.61", "cell's_moment_μB": 1.0, "guest's_Hirshfeld_moment_μB": 0.19, "highest_filled_level": {"over_the_film's_valence_edge_eV": 0.53, "share_on_the_guest": 0.15}, "lowest_empty_level": {"over_the_film's_valence_edge_eV": 1.21, "share_on_the_guest": 0.17}, "film's_strain_energy_eV": 4.84, "atoms_within_3.6_Å_of_the_guest_xyz": "Si 0.83 -0.92 1.78; Si -0.20 1.94 1.20; Si 0.06 -1.39 -1.84; N -2.06 -0.99 0.43; N -0.63 1.58 -1.61; Si 2.19 -0.09 -0.87; Si 0.84 2.29 -0.91; N 1.86 -1.42 -1.99; Si -2.20 1.97 -0.84; Si -1.72 -2.08 1.66; N 2.27 1.53 -1.61; N -0.38 -1.57 2.78; Si -3.19 0.29 0.43; N -0.87 -0.60 -3.13; N -1.56 2.87 0.52; Si -0.46 1.06 -3.25; N -0.58 -2.99 -1.72; N 2.40 -0.96 2.43"}, "highest_top": {"distance_from_the_lowest_site_Å": 2.7, "film's_bonds_changed_since_then": {"broken": {"Si–H": 1}, "made": {"Si–N": 2, "Si–H": 1}}, "neighbours_Å": "Si 2.26, Si 2.27, Si 2.33, Si 2.33, N 2.39, Si 2.42", "cell's_moment_μB": 1.0, "guest's_Hirshfeld_moment_μB": 0.18, "film's_strain_energy_eV": 6.54, "atoms_within_3.6_Å_of_the_guest_xyz": "Si 0.56 -1.27 -1.78; Si -2.22 0.49 0.02; Si 1.80 -1.42 0.44; Si -0.77 -2.18 0.35; N -1.46 1.41 1.26; Si -0.94 0.84 -2.06; N 0.42 0.02 -2.93; N 0.71 -2.72 1.13; H -2.92 -0.63 0.62; H 2.13 2.22 -0.23; N 2.10 -1.90 -1.24; N -0.77 -2.55 -1.68; Si -1.30 3.08 0.90"}, "hops": [{"top_eV": 2.48, "neighbours_at_the_top_Å": "Si 2.26, N 2.28, Si 2.29, Si 2.31, Si 2.35, N 2.40, Si 2.50", "next_site_eV": 1.41, "neighbours_there_Å": "H 1.82, N 2.26, Si 2.32, Si 2.39, Si 2.42, Si 2.59", "guest_moves_Å": 0.5, "film's_largest_move_Å": 3.8, "lesser_sites_passed": 2}, {"top_eV": 3.49, "neighbours_at_the_top_Å": "Si 2.26, Si 2.27, Si 2.33, Si 2.33, N 2.39, Si 2.42", "next_site_eV": 2.4, "neighbours_there_Å": "H 1.53, Si 2.28, N 2.40, Si 2.41, Si 2.55, N 2.68", "guest_moves_Å": 4.2, "film's_largest_move_Å": 2.3, "lesser_sites_passed": 6}, {"top_eV": 3.32, "neighbours_at_the_top_Å": "H 1.54, H 2.25, Si 2.38, Si 2.45, N 2.48, N 2.55, Si 2.73", "next_site_eV": 1.12, "neighbours_there_Å": "H 1.54, H 1.85, Si 2.26, Si 2.39, N 2.47, N 2.47, Si 2.67", "guest_moves_Å": 0.4, "film's_largest_move_Å": 4.7, "lesser_sites_passed": 1}, {"top_eV": 2.74, "neighbours_at_the_top_Å": "H 1.55, Si 2.25, N 2.25, N 2.64, Si 2.67, N 2.67, Si 2.79", "next_site_eV": 1.75, "neighbours_there_Å": "H 1.58, H 1.70", "guest_moves_Å": 5.8, "film's_largest_move_Å": 3.2, "lesser_sites_passed": 6}, {"top_eV": 3.08, "neighbours_at_the_top_Å": "H 1.72, N 2.20, Si 2.54", "next_site_eV": 1.6, "neighbours_there_Å": "H 1.56, H 1.75, Si 2.31, Si 2.57, N 2.58, N 2.61", "guest_moves_Å": 7.6, "film's_largest_move_Å": 1.7, "lesser_sites_passed": 13}, {"top_eV": 2.88, "neighbours_at_the_top_Å": "H 1.77, N 2.19, N 2.29, Si 2.43, Si 2.59", "next_site_eV": 2.75, "neighbours_there_Å": "H 1.97, N 2.17, N 2.18, Si 2.43, Si 2.55, Si 2.60, Si 3.10", "guest_moves_Å": 3.5, "film's_largest_move_Å": 1.1, "lesser_sites_passed": 2}], "film's_bonds_changed_at_the_end": {"broken": {"Si–N": 1}, "made": {"Si–Si": 2, "Si–N": 2}}, "lasting_change_in_the_film_eV": -1.57}}, "cell 2": {"search": "8 paths that a learned potential proposed, 333 pulls (117 of them drawing together atoms of the film that had lost a bond) and 12 bands met 154 sites and 40 converged saddles, in 15,015 force calls, of which the last 7,474 gained little or nothing.", "barrier_eV": {"r²SCAN": 3.27, "r²SCAN+rVV10": 3.21, "PBEsol": 3.06, "HSE06": 3.06, "DD-PBE0": 3.05}, "r²SCAN": {"lowest_site": {"film's_bonds_changed": {"broken": {"Si–Si": 1, "Si–N": 1, "Si–H": 2}, "made": {"Si–H": 2}}, "neighbours_Å": "N 2.14, Si 2.24, Si 2.25, Si 2.30, Si 2.32, Si 2.63", "cell's_moment_μB": 1.0, "guest's_Hirshfeld_moment_μB": 0.23, "highest_filled_level": {"over_the_film's_valence_edge_eV": 0.28, "share_on_the_guest": 0.19}, "lowest_empty_level": {"over_the_film's_valence_edge_eV": 1.01, "share_on_the_guest": 0.25}, "film's_strain_energy_eV": 4.39, "atoms_within_3.6_Å_of_the_guest_xyz": "N 1.46 1.06 -1.15; Si -1.86 -0.74 -1.00; Si 1.52 -1.57 0.56; Si -0.57 1.77 1.35; Si -0.84 -1.51 1.54; Si 0.42 -2.12 -1.50; Si 2.02 2.19 -0.03; N 1.08 2.37 1.47; N 0.53 -2.57 1.52; H -1.38 2.69 0.49; N -1.39 -2.33 -1.50; Si 1.36 0.50 -2.76; H -1.94 -2.32 0.97; N 0.85 -1.20 -2.90"}, "highest_top": {"distance_from_the_lowest_site_Å": 7.3, "film's_bonds_changed_since_then": {"broken": {"Si–H": 2}, "made": {"Si–Si": 1, "Si–N": 1, "Si–H": 2}}, "neighbours_Å": "N 2.03, N 2.13, N 2.29", "cell's_moment_μB": 1.0, "guest's_Hirshfeld_moment_μB": 0.67, "highest_filled_level": {"over_the_film's_valence_edge_eV": 0.78, "share_on_the_guest": 0.52}, "lowest_empty_level": {"over_the_film's_valence_edge_eV": 1.59, "share_on_the_guest": 0.51}, "film's_strain_energy_eV": 0.94, "atoms_within_3.6_Å_of_the_guest_xyz": "N -1.57 0.66 1.10; N 1.97 0.77 -0.21; N -0.43 -1.21 -1.89; H 2.64 0.01 -0.12; Si -1.99 -1.03 1.43; Si -0.47 1.66 2.04; Si -2.34 1.33 -0.38; Si 1.79 1.73 1.23; Si 2.05 1.49 -1.78; N -3.01 -0.13 -1.15; Si 0.14 -0.24 -3.24; Si -2.17 -1.30 -2.08; N 1.70 0.18 -2.81; Si 0.24 -2.80 -1.88; Si -1.07 2.32 -2.34; N 0.81 2.73 -1.99; Si -1.76 -3.02 0.12; N -0.13 -3.51 -0.36"}, "hops": [{"top_eV": 2.78, "neighbours_at_the_top_Å": "N 2.17, Si 2.19, Si 2.20, Si 2.25, N 2.29, Si 2.48", "next_site_eV": 0.99, "neighbours_there_Å": "H 1.95, Si 2.14, Si 2.28, Si 2.35", "guest_moves_Å": 2.8, "film's_largest_move_Å": 3.0, "lesser_sites_passed": 2}, {"top_eV": 1.77, "neighbours_at_the_top_Å": "H 1.93, Si 2.14, Si 2.28, Si 2.36", "next_site_eV": 0.89, "neighbours_there_Å": "H 1.95, Si 2.26, Si 2.30, Si 2.33, N 2.50", "guest_moves_Å": 0.3, "film's_largest_move_Å": 2.6, "lesser_sites_passed": 1}, {"top_eV": 2.62, "neighbours_at_the_top_Å": "Si 2.20, H 2.22, Si 2.32, Si 2.40, Si 2.60, Si 2.67", "next_site_eV": 1.37, "neighbours_there_Å": "H 1.67, H 1.83, Si 2.25, N 2.34, Si 2.36", "guest_moves_Å": 3.7, "film's_largest_move_Å": 0.8, "lesser_sites_passed": 6}, {"top_eV": 1.89, "top_is": "the highest point of a pull or a band, as no saddle converged", "neighbours_at_the_top_Å": "H 1.60, H 1.74, Si 2.20, N 2.28, Si 2.61", "next_site_eV": 1.34, "neighbours_there_Å": "H 1.56, H 1.70, Si 2.22, N 2.33, Si 2.64", "guest_moves_Å": 1.6, "film's_largest_move_Å": 1.4}, {"top_eV": 2.66, "top_is": "the highest point of a pull or a band, as no saddle converged", "neighbours_at_the_top_Å": "H 1.50, Si 2.19, N 2.73", "next_site_eV": 2.04, "neighbours_there_Å": "H 1.62, N 2.13, H 2.23, N 2.63", "guest_moves_Å": 1.7, "film's_largest_move_Å": 1.4}, {"top_eV": 3.27, "neighbours_at_the_top_Å": "N 2.03, N 2.13, N 2.29", "next_site_eV": 1.2, "neighbours_there_Å": "Si 2.17, Si 2.29, N 2.37, N 2.67, Si 3.01, Si 3.02", "guest_moves_Å": 6.9, "film's_largest_move_Å": 0.5, "lesser_sites_passed": 5}], "film's_bonds_changed_at_the_end": {"broken": {"Si–H": 2}, "made": {"Si–Si": 1, "Si–N": 1, "Si–H": 2}}, "lasting_change_in_the_film_eV": -1.14}}}, "doubts": ["Some of these results are doubtful; see the notes after them."], "notes_on_the_results": {"doubts": ["In cell 1 the guest leaves the film damaged, so a lower way probably exists, which may be a collective one.", "In the single step over the highest top in cell 1, one of the film's atoms moves 1.2 Å, and the guest only 0.2 Å. That may be what frees the guest, or a lower chain may avoid it."]}, "run_times": ["further relaxations at one charge, in r²SCAN at the searches' cutoff, in our DFT code, 2 runs (125 atoms): 126 to 143 s each on one H100.", "a stretch of the search for hops, in r²SCAN at the searches' cutoff, in our DFT code, 8 runs (125 atoms): 632 to 4,223 s each on one H100.", "searches for saddles and their ends with a learned potential, and not DFT, 6 runs (125 atoms): 152 to 416 s each on one shared H100.", "saddles from proposed paths, in r²SCAN at the searches' cutoff, in our DFT code, 3 runs (125 atoms): 231 to 344 s each on one H100.", "bands that could complete a lower chain, in r²SCAN at the searches' cutoff, in our DFT code, 3 runs (125 atoms): 29 to 139 s each on one H100.", "relaxations of the film with the guest taken out, in r²SCAN at the searches' cutoff, in our DFT code, 3 runs (124 atoms): 235 to 272 s each on 4 vCPUs (AMD EPYC 9755).", "single points in r²SCAN, with the search for lower states, in our DFT code, 9 runs (124 to 125 atoms): 54 to 728 s each on 8 vCPUs (AMD EPYC 9755).", "single points in r²SCAN, then r²SCAN+rVV10, then PBEsol, with the search for lower states, in our DFT code, 5 runs (125 atoms): 188 to 407 s each on 8 vCPUs (AMD EPYC 9755).", "single points in HSE06, then DD-PBE0, with the search for lower states, in our DFT code, 5 runs (125 atoms): 22 to 40 s each on one H100."]}